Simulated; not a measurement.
{"material": "amorphous La₀.₆Hf₀.₄O₁.₇ on Si₃Ge", "family": "amorphous insulators on silicon, germanium and other cubic channels", "design": {"channel": "Si3Ge", "host": "La", "guest": "Hf", "share": 0.4, "nitrogen": 0}, "what": "one periodic stack of amorphous La₀.₆Hf₀.₄O₁.₇ and Si₃Ge(001), with two interfaces", "formula": "Hf16La24Ge24O84Si64", "method": "A stack is periodic, with two abrupt interfaces on Si₃Ge(001), and has no native oxide, interlayer, hydrogen or fixed charge. The insulator has just enough extra anions to take the electrons of the faces' cut bonds. The channel is an unstrained, ordered cell of eight atoms, and not a random alloy. The insulator was melted and quenched between the faces by the learned potential PET-MAD, with every mass set to 25 u, under restraints that keep the channel whole, its back bonds free of anions, the anions apart and the film unpolarised. Then r²SCAN relaxed it for up to about eight steps at one k-point, with the channel's inner planes held, and lined up the two sides by the potentials at their atoms. The insulator's edges are medians over 6 cells of the glass alone, which PET-MAD quenched and r²SCAN relaxed. They are from PBE0 with 1/ε∞ of exact exchange, in one snapshot of PET-MAD's zero-point and 300 K vibrations. The channel's edges are HSE06's at r²SCAN's lattice, with the valence edge raised as spin–orbit coupling raises r²SCAN's. The code is our DFT code, but for the channel's lattice and spin–orbit shift and the glass's ε∞, which are VASP's.", "check_against_measurements": {"summary": "This method failed its check, against internal photoemission from one group on 12 channels and photoemission from seven groups on silicon. Between channels, a change in the insulator's conduction edge over the channel's valence edge was 0.68 eV off (root mean square), where 0.5 was allowed and predicting no change gives 0.70. A change of insulator was 0.69 eV off for electrons, against 0.64, and 0.87 for holes, against 0.92. Without silica, both were about twice as far off as predicting no change. Against internal photoemission, the conduction edges of insulators other than silica lay 0.5 eV too low on silicon, on average, and 0.5 eV too high on germanium. Barriers for holes were 0.7 eV too high on average, and Al₂O₃'s and HfO₂'s on silicon 0.9 to 2.3 eV too high. Nine of the alloy channels weren't compared, SiGe among them. The channel's gap, which the barrier for electrons subtracts, is unchecked, as are the density, the permittivity and the bonds.", "properties": {}}, "caveats": ["The potential feels no long-range field, and it sets where the ions near the interface end up, and so the interface's dipole. Melting eight pairs again in r²SCAN moved their mean barriers by up to 0.7 eV, and the standard errors leave that out.", "A stack has a gap if r²SCAN gives it over 0.3 eV at its one k-point. The others are averaged in, and the mean is unsound if they are the majority.", "By our own rule, a cell is partly crystallised if its cations' strongest Bragg peak is over half a perfect crystal's. Glassy ones have 0.15 to 0.4 of it, and some lie between.", "The hybrid's gaps of these glasses can miss those of real films by about 2 eV either way. Silica's is 9.9 eV against a measured 8.9 (Afanas'ev and Stesmans, 2000)."], "against_photoemission": "This very pair wasn't compared. In the check's AlLaO₃ on Si, the insulator's conduction edge over the channel's valence edge is within 0.1 eV of one group's measured value, and the barrier for holes is 0.36 eV above what follows from that group's gap of the insulator. In the check's LaLuO₃ on Si, the insulator's conduction edge over the channel's valence edge is 0.12 eV below one group's measured value, and the barrier for holes is 0.21 eV above what follows from that group's gap of the insulator. In the check's LaScO₃ on Si, the insulator's conduction edge over the channel's valence edge is 0.18 eV below one group's measured value, and the barrier for holes is within 0.1 eV of what follows from that group's gap of the insulator. This design may miss by another amount.", "this_stack": {"electron_barrier_ev": 2.267, "hole_barrier_ev": 2.487, "r2scan_gap_at_one_k_point_ev": 1.113}, "mean_of_all_stacks": {"electron_barrier_ev": 2.049, "hole_barrier_ev": 2.704, "percent_with_a_gap": 90.0}, "partly_crystallised": false, "strongest_bragg_peak_of_the_cations": 0.314, "mean_atom_of_the_channel_faces": {"bonds_to_insulator_anions": 2.0, "bonds_to_insulator_cations": 0.0, "bonds_along_the_face": 0.0, "share_with_under_four_bonds": 0.0}, "largest_force_left_ev_angstrom": 0.039, "quench_ps": 13.8, "structure_from_learned_potential": {"lattice_angstrom": [[10.99, 0.0, 0.0], [0.0, 10.99, 0.0], [0.0, 0.0, 31.923]], "sites_fractional": [["Si", 0.0398, 0.0278, 0.4327], ["Si", 0.2416, 0.2376, 0.435], ["Si", 0.9774, 0.5137, 0.4291], ["Si", 0.2758, 0.7781, 0.4312], ["Si", 0.4857, 0.9802, 0.43], ["Si", 0.7923, 0.2807, 0.4298], ["Si", 0.534, 0.5331, 0.4324], ["Si", 0.7411, 0.7341, 0.4195], ["Ge", 0.1295, 0.3853, 0.3939], ["Si", 0.3798, 0.1309, 0.3897], ["Ge", 0.1315, 0.8793, 0.3878], ["Si", 0.3822, 0.6307, 0.3908], ["Ge", 0.6296, 0.3758, 0.3896], ["Si", 0.8909, 0.1299, 0.3903], ["Ge", 0.6219, 0.8779, 0.3844], ["Si", 0.8779, 0.6284, 0.379], ["Si", 0.0074, 0.2569, 0.346], ["Ge", 0.2563, 0.0065, 0.3438], ["Si", 0.0066, 0.7573, 0.3428], ["Ge", 0.255, 0.5045, 0.3469], ["Si", 0.5023, 0.2518, 0.3455], ["Ge", 0.7573, 0.0079, 0.3455], ["Si", 0.4981, 0.7491, 0.3433], ["Ge", 0.7489, 0.4979, 0.3414], ["Si", 0.1236, 0.1264, 0.3012], ["Si", 0.3764, 0.3736, 0.3012], ["Si", 0.1236, 0.6264, 0.3012], ["Si", 0.3764, 0.8736, 0.3012], ["Si", 0.6236, 0.1264, 0.3012], ["Si", 0.8764, 0.3736, 0.3012], ["Si", 0.6236, 0.6264, 0.3012], ["Si", 0.8764, 0.8736, 0.3012], ["Si", 0.9986, 0.0014, 0.2592], ["Si", 0.2514, 0.2486, 0.2592], ["Si", 0.9986, 0.5014, 0.2592], ["Si", 0.2514, 0.7486, 0.2592], ["Si", 0.4986, 0.0014, 0.2592], ["Si", 0.7514, 0.2486, 0.2592], ["Si", 0.4986, 0.5014, 0.2592], ["Si", 0.7514, 0.7486, 0.2592], ["Ge", 0.1236, 0.3736, 0.2161], ["Si", 0.3764, 0.1264, 0.2161], ["Ge", 0.1236, 0.8736, 0.2161], ["Si", 0.3764, 0.6264, 0.2161], ["Ge", 0.6236, 0.3736, 0.2161], ["Si", 0.8764, 0.1264, 0.2161], ["Ge", 0.6236, 0.8736, 0.2161], ["Si", 0.8764, 0.6264, 0.2161], ["Si", 0.9986, 0.2486, 0.1721], ["Ge", 0.2514, 0.0014, 0.1721], ["Si", 0.9986, 0.7486, 0.1721], ["Ge", 0.2514, 0.5014, 0.1721], ["Si", 0.4986, 0.2486, 0.1721], ["Ge", 0.7514, 0.0014, 0.1721], ["Si", 0.4986, 0.7486, 0.1721], ["Ge", 0.7514, 0.5014, 0.1721], ["Si", 0.1236, 0.1264, 0.1291], ["Si", 0.3764, 0.3736, 0.1291], ["Si", 0.1236, 0.6264, 0.1291], ["Si", 0.3764, 0.8736, 0.1291], ["Si", 0.6236, 0.1264, 0.1291], ["Si", 0.8764, 0.3736, 0.1291], ["Si", 0.6236, 0.6264, 0.1291], ["Si", 0.8764, 0.8736, 0.1291], ["Si", 0.0029, 0.9936, 0.0883], ["Si", 0.2469, 0.2536, 0.0881], ["Si", 0.0006, 0.4981, 0.0865], ["Si", 0.2535, 0.745, 0.0856], ["Si", 0.5004, 0.9981, 0.0865], ["Si", 0.7544, 0.2445, 0.0857], ["Si", 0.5032, 0.4959, 0.0861], ["Si", 0.7462, 0.7501, 0.0869], ["Ge", 0.1131, 0.3626, 0.0413], ["Si", 0.3741, 0.1296, 0.0487], ["Ge", 0.1176, 0.8615, 0.0435], ["Si", 0.3786, 0.6186, 0.0427], ["Ge", 0.6217, 0.3602, 0.0413], ["Si", 0.8809, 0.1132, 0.0452], ["Ge", 0.6132, 0.8638, 0.0407], ["Si", 0.8735, 0.6244, 0.0466], ["Si", 0.0167, 0.2033, 0.9983], ["Ge", 0.2382, 0.0114, 0.0077], ["Si", 0.9707, 0.7584, 0.001], ["Ge", 0.2649, 0.4761, 0.0006], ["Si", 0.4744, 0.2525, 0.9995], ["Ge", 0.7661, 0.976, 0.001], ["Si", 0.5141, 0.7124, 0.9957], ["Ge", 0.7436, 0.506, 0.0016], ["La", 0.6009, 0.2907, 0.6089], ["La", 0.2986, 0.1354, 0.6714], ["O", 0.951, 0.1116, 0.6189], ["O", 0.3792, 0.9946, 0.8067], ["Hf", 0.8314, 0.3754, 0.738], ["Hf", 0.0171, 0.7588, 0.8994], ["O", 0.2394, 0.1428, 0.5956], ["O", 0.7074, 0.0266, 0.9528], ["O", 0.8131, 0.7999, 0.4574], ["O", 0.2063, 0.7451, 0.4746], ["La", 0.228, 0.3844, 0.7597], ["O", 0.8704, 0.3615, 0.8752], ["O", 0.0141, 0.6845, 0.9598], ["O", 0.7146, 0.2449, 0.718], ["O", 0.4139, 0.8121, 0.8569], ["O", 0.6408, 0.5333, 0.8515], ["O", 0.3817, 0.8789, 0.4434], ["O", 0.0354, 0.8051, 0.6338], ["O", 0.7853, 0.4815, 0.9483], ["La", 0.7412, 0.2218, 0.9201], ["O", 0.281, 0.9394, 0.5482], ["O", 0.0718, 0.601, 0.8787], ["O", 0.2717, 0.7158, 0.5986], ["O", 0.4481, 0.1945, 0.5501], ["Hf", 0.6872, 0.5633, 0.6557], ["O", 0.7171, 0.6162, 0.5279], ["O", 0.5545, 0.0241, 0.472], ["La", 0.0598, 0.5881, 0.6823], ["La", 0.9212, 0.973, 0.6699], ["La", 0.6695, 0.6513, 0.9082], ["La", 0.1315, 0.9801, 0.7594], ["O", 0.3046, 0.2797, 0.4783], ["O", 0.1401, 0.9783, 0.6809], ["La", 0.016, 0.2194, 0.8407], ["O", 0.8297, 0.7777, 0.9036], ["Hf", 0.4801, 0.4193, 0.835], ["O", 0.3796, 0.0051, 0.7216], ["Hf", 0.2611, 0.93, 0.852], ["O", 0.2582, 0.7179, 0.687], ["O", 0.6208, 0.2915, 0.8633], ["O", 0.9784, 0.5964, 0.472], ["O", 0.7484, 0.2453, 0.4763], ["O", 0.9737, 0.3937, 0.7014], ["La", 0.8329, 0.4384, 0.5193], ["La", 0.3822, 0.5662, 0.6415], ["O", 0.3692, 0.3518, 0.9849], ["O", 0.0145, 0.9625, 0.4779], ["O", 0.7215, 0.9866, 0.7012], ["O", 0.2045, 0.8106, 0.8007], ["Hf", 0.4187, 0.0351, 0.5825], ["O", 0.4135, 0.4413, 0.8927], ["O", 0.5152, 0.1922, 0.9553], ["O", 0.8456, 0.4958, 0.7874], ["O", 0.4012, 0.5033, 0.7295], ["O", 0.3396, 0.9492, 0.9723], ["Hf", 0.274, 0.7656, 0.5381], ["Hf", 0.5451, 0.5471, 0.5423], ["O", 0.7083, 0.4912, 0.7144], ["Hf", 0.4035, 0.1382, 0.7689], ["O", 0.1722, 0.4577, 0.6445], ["O", 0.1377, 0.1337, 0.4459], ["O", 0.2177, 0.1713, 0.7492], ["Hf", 0.5437, 0.3937, 0.7236], ["La", 0.6463, 0.8376, 0.5155], ["O", 0.4797, 0.7371, 0.9463], ["O", 0.5775, 0.0806, 0.7773], ["O", 0.747, 0.9466, 0.7996], ["Hf", 0.7551, 0.0899, 0.7531], ["O", 0.1377, 0.585, 0.7483], ["La", 0.5366, 0.8913, 0.6909], ["O", 0.933, 0.2574, 0.9612], ["Hf", 0.98, 0.7851, 0.491], ["Hf", 0.8146, 0.9201, 0.8567], ["O", 0.8607, 0.8383, 0.5354], ["La", 0.3127, 0.6343, 0.8904], ["La", 0.5352, 0.2465, 0.4885], ["O", 0.0826, 0.7549, 0.5418], ["O", 0.3485, 0.0582, 0.8891], ["La", 0.011, 0.4453, 0.9302], ["O", 0.9552, 0.4963, 0.5731], ["O", 0.8292, 0.2507, 0.7901], ["O", 0.5676, 0.9471, 0.5669], ["O", 0.8824, 0.4, 0.442], ["O", 0.5357, 0.421, 0.66], ["O", 0.0842, 0.3992, 0.8074], ["O", 0.4312, 0.2527, 0.7195], ["La", 0.3176, 0.2589, 0.9117], ["O", 0.3737, 0.2851, 0.8104], ["O", 0.964, 0.8167, 0.8413], ["La", 0.3465, 0.6929, 0.7639], ["O", 0.6301, 0.6205, 0.9867], ["O", 0.1836, 0.8265, 0.8986], ["O", 0.9335, 0.0465, 0.7391], ["O", 0.1325, 0.0458, 0.829], ["O", 0.6357, 0.8863, 0.8694], ["O", 0.6395, 0.639, 0.44], ["La", 0.9094, 0.693, 0.5868], ["La", 0.0678, 0.0586, 0.5607], ["O", 0.1252, 0.3018, 0.8966], ["O", 0.4023, 0.458, 0.5734], ["O", 0.3643, 0.9353, 0.636], ["O", 0.5284, 0.8069, 0.7647], ["O", 0.555, 0.6858, 0.6744], ["O", 0.7741, 0.3982, 0.6289], ["O", 0.2202, 0.5171, 0.9496], ["O", 0.8831, 0.8688, 0.9854], ["O", 0.4848, 0.133, 0.6329], ["O", 0.5031, 0.4762, 0.4779], ["Hf", 0.2143, 0.837, 0.6452], ["O", 0.4498, 0.7049, 0.5271], ["La", 0.4936, 0.9601, 0.9277], ["La", 0.0177, 0.6013, 0.8059], ["La", 0.9727, 0.336, 0.6223], ["O", 0.8454, 0.6516, 0.6553], ["O", 0.5968, 0.5853, 0.6006], ["O", 0.8561, 0.0845, 0.8753], ["La", 0.2602, 0.317, 0.5527], ["Hf", 0.5488, 0.9151, 0.8119], ["O", 0.358, 0.5515, 0.8195], ["Hf", 0.7469, 0.389, 0.8298], ["O", 0.6367, 0.3757, 0.5409], ["O", 0.6007, 0.3901, 0.7844], ["O", 0.0507, 0.2548, 0.5513], ["O", 0.1341, 0.1236, 0.9817]]}, "structure_after_r2scan": {"lattice_angstrom": [[10.99, 0.0, 0.0], [0.0, 10.99, 0.0], [0.0, 0.0, 31.923]], "sites_fractional": [["Si", 0.0371, 0.0284, 0.432], ["Si", 0.2383, 0.238, 0.4339], ["Si", 0.9733, 0.5139, 0.4283], ["Si", 0.2739, 0.7801, 0.431], ["Si", 0.4826, 0.9823, 0.4294], ["Si", 0.7878, 0.2815, 0.4295], ["Si", 0.5305, 0.5334, 0.4316], ["Si", 0.7374, 0.7343, 0.4194], ["Ge", 0.1274, 0.3871, 0.3938], ["Si", 0.3774, 0.1324, 0.3892], ["Ge", 0.1281, 0.8786, 0.3877], ["Si", 0.3802, 0.6322, 0.3907], ["Ge", 0.6264, 0.3763, 0.3893], ["Si", 0.8883, 0.1314, 0.3904], ["Ge", 0.6197, 0.8796, 0.3845], ["Si", 0.8751, 0.6299, 0.3788], ["Si", 0.0063, 0.2568, 0.3458], ["Ge", 0.2553, 0.0057, 0.3436], ["Si", 0.0053, 0.7563, 0.3424], ["Ge", 0.2547, 0.505, 0.3463], ["Si", 0.5013, 0.2513, 0.3449], ["Ge", 0.757, 0.0079, 0.3452], ["Si", 0.4979, 0.7494, 0.3431], ["Ge", 0.7482, 0.4974, 0.3413], ["Si", 0.1236, 0.1264, 0.3012], ["Si", 0.3764, 0.3736, 0.3012], ["Si", 0.1236, 0.6264, 0.3012], ["Si", 0.3764, 0.8736, 0.3012], ["Si", 0.6236, 0.1264, 0.3012], ["Si", 0.8764, 0.3736, 0.3012], ["Si", 0.6236, 0.6264, 0.3012], ["Si", 0.8764, 0.8736, 0.3012], ["Si", 0.9986, 0.0014, 0.2592], ["Si", 0.2514, 0.2486, 0.2592], ["Si", 0.9986, 0.5014, 0.2592], ["Si", 0.2514, 0.7486, 0.2592], ["Si", 0.4986, 0.0014, 0.2592], ["Si", 0.7514, 0.2486, 0.2592], ["Si", 0.4986, 0.5014, 0.2592], ["Si", 0.7514, 0.7486, 0.2592], ["Ge", 0.1236, 0.3736, 0.2161], ["Si", 0.3764, 0.1264, 0.2161], ["Ge", 0.1236, 0.8736, 0.2161], ["Si", 0.3764, 0.6264, 0.2161], ["Ge", 0.6236, 0.3736, 0.2161], ["Si", 0.8764, 0.1264, 0.2161], ["Ge", 0.6236, 0.8736, 0.2161], ["Si", 0.8764, 0.6264, 0.2161], ["Si", 0.9986, 0.2486, 0.1721], ["Ge", 0.2514, 0.0014, 0.1721], ["Si", 0.9986, 0.7486, 0.1721], ["Ge", 0.2514, 0.5014, 0.1721], ["Si", 0.4986, 0.2486, 0.1721], ["Ge", 0.7514, 0.0014, 0.1721], ["Si", 0.4986, 0.7486, 0.1721], ["Ge", 0.7514, 0.5014, 0.1721], ["Si", 0.1236, 0.1264, 0.1291], ["Si", 0.3764, 0.3736, 0.1291], ["Si", 0.1236, 0.6264, 0.1291], ["Si", 0.3764, 0.8736, 0.1291], ["Si", 0.6236, 0.1264, 0.1291], ["Si", 0.8764, 0.3736, 0.1291], ["Si", 0.6236, 0.6264, 0.1291], ["Si", 0.8764, 0.8736, 0.1291], ["Si", 0.0022, 0.9938, 0.0886], ["Si", 0.2466, 0.2545, 0.0884], ["Si", 0.9998, 0.4987, 0.0867], ["Si", 0.2522, 0.7462, 0.0861], ["Si", 0.4992, 0.9993, 0.0868], ["Si", 0.7527, 0.2458, 0.0862], ["Si", 0.5025, 0.4962, 0.0861], ["Si", 0.7448, 0.7508, 0.0872], ["Ge", 0.113, 0.3643, 0.0418], ["Si", 0.3721, 0.1297, 0.049], ["Ge", 0.1171, 0.8625, 0.0439], ["Si", 0.3761, 0.6194, 0.0432], ["Ge", 0.62, 0.36, 0.0411], ["Si", 0.8794, 0.1155, 0.0465], ["Ge", 0.6116, 0.8661, 0.041], ["Si", 0.8721, 0.6246, 0.0471], ["Si", 0.0151, 0.206, 0.9998], ["Ge", 0.2352, 0.0137, 0.0083], ["Si", 0.968, 0.7605, 0.0023], ["Ge", 0.2637, 0.4766, 0.0011], ["Si", 0.4695, 0.2538, 0.9999], ["Ge", 0.7658, 0.9791, 0.0024], ["Si", 0.5123, 0.7135, 0.9972], ["Ge", 0.7406, 0.5078, 0.0027], ["La", 0.586, 0.3016, 0.6072], ["La", 0.2948, 0.1409, 0.6732], ["O", 0.945, 0.1152, 0.6193], ["O", 0.3744, 0.9953, 0.808], ["Hf", 0.8258, 0.3771, 0.7382], ["Hf", 0.0127, 0.7637, 0.9008], ["O", 0.2325, 0.1484, 0.5964], ["O", 0.7059, 0.0316, 0.9548], ["O", 0.8099, 0.7988, 0.4575], ["O", 0.2056, 0.7473, 0.4747], ["La", 0.2276, 0.3908, 0.7642], ["O", 0.8678, 0.3662, 0.8762], ["O", 0.0118, 0.6876, 0.9609], ["O", 0.7086, 0.2458, 0.7202], ["O", 0.4077, 0.8079, 0.8557], ["O", 0.6407, 0.5373, 0.8516], ["O", 0.3784, 0.882, 0.4432], ["O", 0.0302, 0.8103, 0.6353], ["O", 0.7811, 0.4805, 0.9496], ["La", 0.7396, 0.2281, 0.9218], ["O", 0.2759, 0.9436, 0.5488], ["O", 0.0677, 0.6069, 0.8799], ["O", 0.2669, 0.7225, 0.5993], ["O", 0.4406, 0.1958, 0.5496], ["Hf", 0.6828, 0.5639, 0.6555], ["O", 0.7095, 0.6194, 0.5275], ["O", 0.5514, 0.0264, 0.4714], ["La", 0.0561, 0.5877, 0.6828], ["La", 0.916, 0.9778, 0.6711], ["La", 0.6639, 0.6518, 0.909], ["La", 0.1286, 0.9856, 0.761], ["O", 0.3004, 0.2815, 0.4772], ["O", 0.1357, 0.9832, 0.6824], ["La", 0.0134, 0.2219, 0.8423], ["O", 0.8238, 0.7796, 0.9056], ["Hf", 0.4793, 0.4261, 0.8364], ["O", 0.3725, 0.0105, 0.724], ["Hf", 0.2574, 0.9318, 0.8536], ["O", 0.2548, 0.7227, 0.6881], ["O", 0.6196, 0.2956, 0.8652], ["O", 0.9777, 0.5963, 0.4712], ["O", 0.7444, 0.2452, 0.4759], ["O", 0.9665, 0.3932, 0.701], ["La", 0.8273, 0.4394, 0.5191], ["La", 0.3774, 0.5712, 0.6416], ["O", 0.365, 0.352, 0.9846], ["O", 0.0107, 0.9633, 0.4772], ["O", 0.7181, 0.9876, 0.7031], ["O", 0.1951, 0.8137, 0.8017], ["Hf", 0.4121, 0.0395, 0.5835], ["O", 0.4189, 0.4529, 0.8946], ["O", 0.511, 0.1927, 0.9559], ["O", 0.8411, 0.4972, 0.7875], ["O", 0.3978, 0.5099, 0.7306], ["O", 0.334, 0.9483, 0.973], ["Hf", 0.2696, 0.7703, 0.5386], ["Hf", 0.5395, 0.55, 0.5413], ["O", 0.7034, 0.4927, 0.7143], ["Hf", 0.3999, 0.1423, 0.7721], ["O", 0.1686, 0.4603, 0.6445], ["O", 0.1362, 0.1331, 0.4449], ["O", 0.2134, 0.1775, 0.7542], ["Hf", 0.5381, 0.3984, 0.7247], ["La", 0.6414, 0.8412, 0.5159], ["O", 0.4774, 0.7408, 0.948], ["O", 0.5727, 0.0807, 0.7787], ["O", 0.7413, 0.9474, 0.8018], ["Hf", 0.7509, 0.0914, 0.7551], ["O", 0.1306, 0.5888, 0.7496], ["La", 0.5317, 0.8942, 0.6933], ["O", 0.9319, 0.2628, 0.9632], ["Hf", 0.9751, 0.7868, 0.4906], ["Hf", 0.8077, 0.9232, 0.8592], ["O", 0.8574, 0.8408, 0.5354], ["La", 0.3069, 0.6372, 0.8913], ["La", 0.5294, 0.2473, 0.4883], ["O", 0.0793, 0.757, 0.5414], ["O", 0.35, 0.0579, 0.8901], ["La", 0.0092, 0.4488, 0.9305], ["O", 0.9484, 0.4983, 0.5723], ["O", 0.8254, 0.2516, 0.7914], ["O", 0.561, 0.9522, 0.5671], ["O", 0.8787, 0.4003, 0.4412], ["O", 0.5285, 0.4261, 0.6614], ["O", 0.0801, 0.4053, 0.8103], ["O", 0.4235, 0.2589, 0.723], ["La", 0.321, 0.261, 0.9088], ["O", 0.3733, 0.2841, 0.8168], ["O", 0.957, 0.8207, 0.8432], ["La", 0.3389, 0.6976, 0.7655], ["O", 0.6278, 0.6221, 0.988], ["O", 0.1791, 0.8307, 0.9001], ["O", 0.9291, 0.0471, 0.7412], ["O", 0.1289, 0.0474, 0.8322], ["O", 0.6284, 0.8895, 0.8716], ["O", 0.6374, 0.6373, 0.4394], ["La", 0.9102, 0.696, 0.5868], ["La", 0.0598, 0.0618, 0.5608], ["O", 0.1259, 0.3025, 0.8984], ["O", 0.3976, 0.4581, 0.5732], ["O", 0.3587, 0.9415, 0.6374], ["O", 0.5238, 0.8088, 0.7656], ["O", 0.5545, 0.6917, 0.6728], ["O", 0.7661, 0.3961, 0.6283], ["O", 0.2165, 0.5204, 0.9509], ["O", 0.8823, 0.8722, 0.9867], ["O", 0.4767, 0.1404, 0.6332], ["O", 0.4963, 0.4791, 0.4772], ["Hf", 0.2094, 0.842, 0.6467], ["O", 0.4452, 0.7088, 0.5273], ["La", 0.4942, 0.964, 0.9306], ["La", 0.0112, 0.608, 0.8071], ["La", 0.9651, 0.3371, 0.6224], ["O", 0.844, 0.6469, 0.6546], ["O", 0.592, 0.5795, 0.6002], ["O", 0.8506, 0.088, 0.877], ["La", 0.2521, 0.3197, 0.5523], ["Hf", 0.5435, 0.9151, 0.8132], ["O", 0.3498, 0.5491, 0.8198], ["Hf", 0.7448, 0.3897, 0.8303], ["O", 0.6305, 0.3776, 0.5387], ["O", 0.5959, 0.3928, 0.7856], ["O", 0.0418, 0.2579, 0.5502], ["O", 0.1284, 0.122, 0.9827]]}, "definitions": "The barrier for holes is the channel's valence edge less the insulator's, and that for electrons is the insulator's conduction edge less the channel's. By our own rule, the glass's valence edge passes over one filled level for every 20 anions, which in oxides usually puts it 0.2 to 0.7 eV under the highest, and with nitrogen can put it further. Its conduction edge passes over up to as many empty levels that are spread over fewer than ten atoms.", "run_times": ["r²SCAN and HSE06 on the channel's crystal in our DFT code (8 atoms): 120 s on 16 vCPUs (Intel Xeon).", "melt, quench and vibrations of the glass with PET-MAD, 6 runs (100 atoms): 1,805 to 3,463 s each on 4 vCPUs (AMD EPYC).", "r²SCAN relaxation of the glass in our DFT code, 6 runs (100 atoms): 272 to 474 s each on 16 vCPUs (AMD EPYC, Intel Xeon).", "levels of the glass in our DFT code, once with HSE06 and twice with dielectric-dependent PBE0, 6 runs (100 atoms): 453 to 999 s each on 16 vCPUs (AMD EPYC, Intel Xeon).", "melt and quench of the insulator on the channel with PET-MAD, 10 runs (212 atoms): 571 to 1,368 s each on 16 vCPUs (AMD EPYC, Intel Xeon).", "r²SCAN relaxation of the stack in our DFT code, 10 runs (212 atoms): 209 to 742 s each on 16 vCPUs (AMD EPYC, Intel Xeon)."]}